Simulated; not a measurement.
{"formula": "In2CrF6", "space_group": "P-1", "property": "relaxed structure and formation energy", "method": {"name": "r²SCAN+U (U = 1 eV on Cr)", "program": "dft", "known_error": "On oxides and halides with a U in our tests, it missed measured formation enthalpies by 0.03 eV per atom and volumes by 1% on average. Its competing phases and elements may have used any of our builds. Put on one zero, their energies agreed within 0.13 meV per atom in nine of ten, but about one magnetic run in fifty ended in another state."}, "notes": ["The hull is built from a list of measured and predicted phases of these elements, in the same method. Most of those were relaxed by a learned potential and then loosely by DFT, which in a few left the potential's cell as it was.", "The energies of the metals with a U, and of O₂, F₂ and Cl₂, each have a shift that is fitted to measured formation enthalpies.", "In our tests on fluorides of Cr and Co, the method favoured the metal's higher valence by about 0.2 eV per metal atom, which bears on the energy above the hull.", "A label such as F1 counts that element's sites, in the structure's order.", "The formation energy is relative to tetragonal In, Cr's fitted energy and F₂'s fitted energy.", "Our list of phases has no other structure of this formula, so none was compared.", "Its gap is called direct or indirect in the zone of the magnetic cell, which is twice as large as the crystal's primitive cell and folds its bands.", "In our tests on five chlorides and bromides, the gap in r²SCAN with a U was up to 1.5 eV too narrow. We have tested no fluoride, whose gap may be several eV too narrow.", "r²SCAN+U can choose the wrong magnetic order, or give one to a crystal that really has none."], "caution": "Some of these results are doubtful; see the notes after them.", "values": {"formation_energy_eV_per_atom": -2.561, "energy_above_hull_meV_per_atom": 48, "band_gap_eV": 1.19, "gap_is_direct": false, "least_direct_gap_eV": 1.39, "density_g_per_cm3": 4.79, "volume_Å3_per_atom": 15.25, "magnetic_order": "antiferromagnetic", "kind_of_order_is_decided_in_this_method": true, "net_moment_μB_per_formula_unit": 0.0, "dimensions_of_bonding": 3, "is_polar": false, "nearest_neighbours_Å": {"Cr–F": 1.98, "In–F": 2.06}, "neighbours": {"In": "5 F (4 at 2.06 to 2.24 and 1 at 2.51 Å) and 1 In at 2.72 Å", "Cr": "6 F (2 at 1.98, 2 at 2.02 and 2 at 2.35 Å) [CrF₆ octahedron, uneven bonds, angles 72 to 108°]", "F1": "1 Cr at 2.02 Å and 2 In at 2.18 and 2.51 Å", "F2": "1 Cr at 1.98 Å and 1 In at 2.06 Å (Cr–F–In 141°)", "F3": "2 In at 2.16 and 2.24 Å and 1 Cr at 2.35 Å"}, "shortest_distances_of_other_pairs_Å": {"In–Cr": 3.42}, "lowest_mixture_of_other_formulas": [{"formula": "InF2", "space_group": "C2/c", "share_of_atoms": 0.5, "formation_energy_eV_per_atom": -2.512, "structure_is_from": "Alexandria"}, {"formula": "CrF3", "space_group": "R-3c", "share_of_atoms": 0.444, "formation_energy_eV_per_atom": -3.044, "structure_is_from": "the Materials Project"}, {"formula": "In", "share_of_atoms": 0.056}], "energy_above_that_mixture_meV_per_atom": 48}, "structure": {"cell": {"a": 5.263, "b": 5.101, "c": 5.265, "alpha": 102.16, "beta": 95.75, "gamma": 85.65}, "sites": [["In", "2i", 0.3381, 0.3259, 0.5509], ["Cr", "1a", 0, 0, 0], ["F", "2i", 0.0373, 0.7324, 0.6607], ["F", "2i", 0.1711, 0.2736, 0.8737], ["F", "2i", 0.3687, 0.9448, 0.2792]], "relaxed_in": "r²SCAN+U (U = 1 eV on Cr)", "before_relaxation": {"source": "a calculated one from the Alexandria database", "space_group": "P-1", "cell": {"a": 5.11, "b": 5.375, "c": 5.375, "alpha": 103.43, "beta": 96.35, "gamma": 97.16}, "sites": [["In", "2i", 0.3743, 0.2999, 0.5795], ["Cr", "1a", 0, 0, 0], ["F", "2i", 0.0269, 0.7936, 0.6366], ["F", "2i", 0.2113, 0.3164, 0.9251], ["F", "2i", 0.3871, 0.9496, 0.2613]]}}, "notes_on_the_results": {"notes": ["DFT reaches this structure both by itself and after a learned potential has taken the relaxation's first steps. No distortion of lower symmetry was looked for, except any that an order of spins or orbitals brings, so the crystal may be unstable against one.", "Through its 5 F, In shares edges with 2 In and 1 Cr, and corners with 3 Cr. Through its 6 F, Cr shares edges with 2 In, and corners with 6 In.", "Occupations of the d shells' natural orbitals, out of 1 for each spin, with U = 1 eV on Cr: Cr, majority 0.99 × 2, 0.98, 0.95, 0.17 and minority 0.13, 0.06, 0.05, 0.04, 0.03.", "The electrons with a U may settle in several states, and this is the lowest that a search found in this cell."]}, "run_times": {"relaxation_and_ground_state": ["The learned potential PET-OMat, first guess at the structure, which DFT may not use (9 atoms): 12 s on 4 vCPUs (AMD EPYC).", "r²SCAN+U single point, 11 runs (spin-polarised): from 10 s (9 atoms, 72 k-points, light settings) to 15 s (9 atoms, 72 k-points) on 4 vCPUs (AMD EPYC), summing to 2.3 min.", "r²SCAN+U single point, 16 runs (spin-polarised): from 7 s (18 atoms, 40 k-points, light settings) to 20 s (18 atoms, 160 k-points) on 16 vCPUs (AMD EPYC), summing to 3.0 min.", "r²SCAN+U search for the lowest filling of the orbitals, 3 runs (spin-polarised, light settings): from 8 s (9 atoms, 18 k-points) to 14 s (18 atoms, 12 k-points) on 4 vCPUs (AMD EPYC), summing to 32 s.", "r²SCAN+U relaxation, 5 runs (spin-polarised): from 8 s (9 atoms, 48 k-points, 2 steps) to 27 s (18 atoms, 40 k-points, 11 steps) on 16 vCPUs (AMD EPYC), summing to 85 s.", "r²SCAN+U single point with band energies, 2 runs (18 atoms, 160 k-points, spin-polarised): 20 s (bands at 14 k-points) and 25 s (bands at 102 k-points) on 16 vCPUs (AMD EPYC).", "Together these used 95 vCPU-minutes."]}}